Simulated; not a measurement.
{"formula": "BaCu2GeS4", "space_group": "P3_121", "property": "Raman spectrum", "method": {"name": "harmonic modes at Γ, from force constants, Born charges and Raman tensors by perturbation theory in r²SCAN, with Placzek's formula for a powder's areas at 532 nm and 300 K, off resonance", "program": "The DFT code, with our own scripts for the modes, their symmetries and their areas", "known_error": "In our tests on 40 insulators, half of 110 measured Raman lines were met within 1.4%, and nine in ten within 7%; the line of largest area was the one that is measured strongest in 8 of 10 crystals (whose spectra we took from memory), and no efficiency was set against a measured one."}, "notes": ["Strongest means of largest area. Widths aren't calculated, and a narrow line may stand taller.", "Only a few kinds of bond are examined in naming a mode's motion, so it may also stretch others.", "Copper's filled 3d levels lie too high in r²SCAN, which often makes the gap far too narrow, so the electrons' response may be several times too large.", "Stability away from Γ wasn't calculated.", "The remaining notes are on the crystal's structure and ground state.", "A measured crystal that otherwise matches it is reported with a distortion to a lower symmetry, which the calculated one lacks.", "r²SCAN puts Cu's and Ag's filled d levels too high, so such a compound's gap is typically 0.6 to 1.1 eV too narrow, and can close."], "caution": "Some of these results are doubtful; see the notes after them.", "values": {"lines_allowed_by_symmetry": 34, "strongest_line_cm-1": 349, "strongest_line_percent_of_area": 53, "strongest_line_efficiency_1e-9_per_cm_per_sr": 9600, "total_efficiency_1e-9_per_cm_per_sr": 18000, "lines": [{"frequency_cm-1": 48, "symmetry": "A1", "area_percent_of_strongest": null, "kinetic_energy_and_motion": "Ba 50%, Cu 26%, S 16%"}, {"frequency_cm-1": 54, "symmetry": "E", "area_percent_of_strongest": "<1", "kinetic_energy_and_motion": "Ba 37%, Cu 32%, S 20%"}, {"frequency_cm-1": 70, "symmetry": "A1", "area_percent_of_strongest": "<1", "kinetic_energy_and_motion": "Ba 43%, Cu 38%"}, {"frequency_cm-1": 72, "symmetry": "E", "area_percent_of_strongest": "<1", "kinetic_energy_and_motion": "Cu 53%, Ba 36%"}, {"frequency_cm-1": 79, "symmetry": "E", "area_percent_of_strongest": 1, "kinetic_energy_and_motion": "Cu 71%, Ba 19%"}, {"frequency_cm-1": 80, "symmetry": "E", "area_percent_of_strongest": "<1", "kinetic_energy_and_motion": "Cu 50%, Ba 39%"}, {"frequency_cm-1": 84, "symmetry": "A1", "area_percent_of_strongest": 3, "kinetic_energy_and_motion": "Cu 87%"}, {"frequency_cm-1": 91, "symmetry": "A1", "area_percent_of_strongest": 2, "kinetic_energy_and_motion": "Cu 78%"}, {"frequency_cm-1": 94, "symmetry": "E", "area_percent_of_strongest": "<1", "kinetic_energy_and_motion": "Cu 54%, Ba 22%"}, {"frequency_cm-1": 95, "symmetry": "E", "area_percent_of_strongest": "<1", "kinetic_energy_and_motion": "Cu 80%"}, {"frequency_cm-1": 105, "symmetry": "E", "area_percent_of_strongest": "<1", "kinetic_energy_and_motion": "Ba 65%, Cu 19%"}, {"frequency_cm-1": 110, "symmetry": "E", "area_percent_of_strongest": 3, "kinetic_energy_and_motion": "Cu 69%, Ge 18%"}, {"frequency_cm-1": 137, "symmetry": "E", "area_percent_of_strongest": 3, "kinetic_energy_and_motion": "Cu 40%, Ge 37%, S 17%"}, {"frequency_cm-1": 142, "symmetry": "A1", "area_percent_of_strongest": "<1", "kinetic_energy_and_motion": "Cu 42%, S 37%, Ge 21%"}, {"frequency_cm-1": 146, "symmetry": "E", "area_percent_of_strongest": "<1", "kinetic_energy_and_motion": "Cu 34%, Ge 31%, S 28%"}, {"frequency_cm-1": 151, "symmetry": "E", "area_percent_of_strongest": "<1", "kinetic_energy_and_motion": "Ge 34%, Cu 30%, S 21%"}, {"frequency_cm-1": 174, "symmetry": "E", "area_percent_of_strongest": "<1", "kinetic_energy_and_motion": "S 90%"}, {"frequency_cm-1": 191, "symmetry": "A1", "area_percent_of_strongest": "<1", "kinetic_energy_and_motion": "S 74%"}, {"frequency_cm-1": 202, "symmetry": "E", "area_percent_of_strongest": "<1", "kinetic_energy_and_motion": "S 84%"}, {"frequency_cm-1": 212, "symmetry": "E", "area_percent_of_strongest": "<1", "kinetic_energy_and_motion": "S 90%"}, {"frequency_cm-1": 215, "symmetry": "A1", "area_percent_of_strongest": 5, "kinetic_energy_and_motion": "S 93%"}, {"frequency_cm-1": 226, "symmetry": "E", "area_percent_of_strongest": 1, "kinetic_energy_and_motion": "S 83%"}, {"frequency_cm-1": 243, "symmetry": "E", "area_percent_of_strongest": 2, "kinetic_energy_and_motion": "S 87%; stretches Cu–S"}, {"frequency_cm-1": 251, "symmetry": "A1", "area_percent_of_strongest": 16, "kinetic_energy_and_motion": "S 89%; stretches Cu–S"}, {"frequency_cm-1": 257, "symmetry": "E", "area_percent_of_strongest": 3, "kinetic_energy_and_motion": "S 88%; stretches Cu–S"}, {"frequency_cm-1": 259, "symmetry": "A1", "area_percent_of_strongest": 8, "kinetic_energy_and_motion": "S 88%; stretches Cu–S"}, {"frequency_cm-1": 262, "symmetry": "E", "area_percent_of_strongest": 17, "kinetic_energy_and_motion": "S 86%; stretches Cu–S"}, {"frequency_cm-1": 282, "symmetry": "E", "area_percent_of_strongest": 8, "kinetic_energy_and_motion": "S 93%; stretches Cu–S"}, {"frequency_cm-1": 343, "symmetry": "E", "area_percent_of_strongest": "<1", "kinetic_energy_and_motion": "S 99%; stretches Ge–S"}, {"frequency_cm-1": 349, "symmetry": "A1", "area_percent_of_strongest": 100, "kinetic_energy_and_motion": "S 100%; stretches Ge–S"}, {"frequency_cm-1": 372, "symmetry": "E", "area_percent_of_strongest": 5, "kinetic_energy_and_motion": "S 74%, Ge 25%; stretches Ge–S"}, {"frequency_cm-1": 382, "symmetry": "A1", "area_percent_of_strongest": 3, "kinetic_energy_and_motion": "S 73%, Ge 27%; stretches Ge–S"}, {"frequency_cm-1": 386, "symmetry": "E", "area_percent_of_strongest": "<1", "kinetic_energy_and_motion": "S 72%, Ge 28%; stretches Ge–S"}, {"frequency_cm-1": 389, "symmetry": "E", "area_percent_of_strongest": "<1", "kinetic_energy_and_motion": "S 74%, Ge 26%; stretches Ge–S"}], "optical_modes_by_where_symmetry_allows_them": {"Raman": "11A1", "infrared": "12A2", "Raman and infrared": "23E"}, "mean_electronic_permittivity": 7.04}, "structure": {"cell": {"a": 6.229, "c": 15.446}, "sites": [["Ba", "3a", 0.4318, 0, "1/3"], ["Cu", "6c", 0.0684, 0.4218, 0.4221], ["Ge", "3b", 0.2886, 0, "5/6"], ["S", "6c", 0.0461, 0.5306, 0.0528], ["S", "6c", 0.0944, 0.7632, 0.498]], "relaxed_in": "r²SCAN", "starting_structure": "a measured one from the Crystallography Open Database"}, "ground_state": {"method": "r²SCAN", "program": "dft", "energy_above_hull_meV_per_atom": 0, "magnetic_order": "none"}, "notes_on_the_results": {"notes": ["Its lines under 50 cm⁻¹ aren't counted among the strongest, in the shares or in the efficiencies. They lie close to the laser's own line, and their areas go nearly as the inverse square of an unsure frequency. As calculated, and in percent of the strongest line above 50 cm⁻¹, the area is 2 at 48 cm⁻¹.", "In the vibration at 349 cm⁻¹, with the largest move of an atom taken as 0.1 Å, the first-order changes of length include +0.09 to +0.10 Å for Ge–S (2.24 Å long), −0.06 to −0.01 Å for Cu–S (2.33 to 2.39 Å long, and changing most at 2.39) and −0.06 to 0.00 Å for Ba–S (3.16 to 3.25 Å long, and changing most at 3.16).", "For the three strongest lines above 50 cm⁻¹, the sites with at least 15% of the kinetic energy are: S2 (56%) and S1 (43%) in the A1 line at 349 cm⁻¹; S2 (79%) in the E line at 262 cm⁻¹; S1 (79%) in the A1 line at 251 cm⁻¹. An element's sites are numbered in the structure's order.", "With a least direct gap of only 1.46 eV in r²SCAN, the Raman strengths are rough, and in our test a gap of 1.2 eV gave ZnO the wrong strongest line. They grow fast as a gap narrows, so any error in the gap shows in them, and a laser of 2.33 eV that is near the real gap, or above it, gives other strengths, by resonance.", "Polar modes are given at their transverse frequencies, with only the Raman area that is scattered within about 15 cm⁻¹ of those. Their longitudinal and oblique waves scatter at other frequencies, up to 401 cm⁻¹, and are left out of the lines, the total and the shares.", "The remaining notes are on the crystal's structure and ground state.", "The crystal's relaxation began in space group P3_1 with 24 atoms in the primitive cell, and ended within 0.03 Å of the higher symmetry of space group P3_121."]}, "run_times": {"this_property": ["r²SCAN DFPT Γ-point phonons, permittivity and Born charges with their ground state (24 atoms, 50 k-points, further k-points of its own for the field's response): 4.0 min on 16 vCPUs (AMD EPYC).", "r²SCAN DFPT Raman tensors and χ⁽²⁾ with their ground state (24 atoms, 32 k-points, 108-point k-mesh for the density and further k-points of its own for the field's response): 7.5 min on 16 vCPUs (AMD EPYC).", "Together these used 3.1 vCPU-hours."]}}